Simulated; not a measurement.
{"formula": "HgAl2Se4", "space_group": "Fd-3m", "property": "Seebeck coefficient against doping and temperature", "of": {"carriers": "electrons"}, "method": {"name": "Boltzmann equation at a constant relaxation time, on r²SCAN's bands with spin–orbit coupling", "program": "The DFT code and BoltzTraP2 26.3.1", "known_error": "In our tests on 18 doped crystals with gaps under 1 eV in r²SCAN, it missed 76 measured coefficients by 24 μV/K in the median, and nine in ten by under 100."}, "notes": ["BoltzTraP2 interpolated the bands from 99 k-points that symmetry leaves distinct, and misses further points near the edges by about 1 meV.", "Each mass is that of one parabolic band with as many electrons and the same conductivity or Seebeck coefficient. Those are of the electrons alone, and count the undoped crystal's own among them.", "While one sign of carrier conducts, the coefficient depends on how the relaxation time changes with energy, and not on its length. The second set of values has scattering in proportion to the density of states, which in doped crystals missed measurements by more, nearly always falling short, and sometimes had the wrong sign.", "Doping only moves the Fermi level in the static crystal's bands, which is crude at 10²¹ per cm³. Phonon drag and polarons are left out, and whether the crystal can be so doped or so heated isn't calculated.", "The remaining notes are on the crystal's structure and ground state.", "A real form can lie above another if it is made at high pressure or temperature. DFT can also misrank two forms, as r²SCAN puts rutile above anatase, and hcp Co above bcc.", "With spin–orbit coupling a gap in r²SCAN is usually too narrow, so it needn't be nearer the real one than the gap without."], "caution": "Some of these results are doubtful; see the notes after them.", "structure": {"origin_choice": 2, "cell": {"a": 10.89}, "sites": [["Hg", "8a", 0.125, 0.125, 0.125], ["Al", "16d", 0.5, 0.5, 0.5], ["Se", "32e", 0.2642, 0.2642, 0.2642]], "relaxed_in": "r²SCAN", "starting_structure": "a calculated one from the Materials Project"}, "values": {"net_doping_per_cm3": [1e+18, 1e+19, 1e+20, 1e+21], "seebeck_coefficient_microvolt_per_K": {"300 K": [-167, -52, null, null], "600 K": [-255, -103, null, null], "900 K": [-312, -152, null, null]}, "seebeck_coefficient_with_scattering_by_density_of_states_microvolt_per_K": {"300 K": [-116, -19, null, null], "600 K": [-192, -45, null, null], "900 K": [-241, -75, null, null]}, "conductivity_over_relaxation_time_1e18_per_ohm_m_s": {"300 K": [0.35, 2.7, null, null], "600 K": [0.31, 2.6, null, null], "900 K": [0.28, 2.4, null, null]}, "undoped_seebeck_coefficient_microvolt_per_K": {"600 K": -521, "900 K": -338}, "undoped_seebeck_coefficient_with_scattering_by_density_of_states_microvolt_per_K": {"600 K": -628, "900 K": -389}, "undoped_conductivity_over_relaxation_time_1e18_per_ohm_m_s": {"600 K": 0.002, "900 K": 0.054}, "undoped_carriers_of_each_sign_per_cm3": {"600 K": 5600000000000000.0, "900 K": 1.8e+17}, "fermi_level_above_the_conduction_band_bottom_eV": {"300 K": [0.04, 0.2, null, null], "600 K": [-0.01, 0.18, null, null], "900 K": [-0.08, 0.15, null, null]}, "conductivity_mass_in_electron_masses": {"300 K": [0.08, 0.1, null, null], "600 K": [0.09, 0.11, null, null], "900 K": [0.1, 0.12, null, null]}, "seebeck_mass_in_electron_masses": {"300 K": [0.071, 0.082, null, null], "600 K": [0.076, 0.087, null, null], "900 K": [0.085, 0.096, null, null]}, "highest_power_factor_over_relaxation_time_1e10_W_per_m_K2_s": {"300 K": 1.1, "600 K": 4.1, "900 K": 8.7}, "doping_at_that_power_factor_per_cm3": {"300 K": 7e+19, "600 K": 7e+19, "900 K": 8e+19}, "seebeck_coefficient_at_that_power_factor_microvolt_per_K": {"300 K": -31, "600 K": -59, "900 K": -83}, "with_a_coefficient_of_at_least_100_microvolt_per_K": {"highest_power_factor_over_relaxation_time_1e10_W_per_m_K2_s": {"300 K": 1.0, "600 K": 2.8, "900 K": 6.9}, "doping_at_that_power_factor_per_cm3": {"300 K": 2e+18, "600 K": 6e+18, "900 K": 4e+19}, "seebeck_coefficient_at_that_power_factor_microvolt_per_K": {"300 K": -134, "600 K": -131, "900 K": -100}}, "gap_of_these_bands_eV": 0.83}, "ground_state": {"method": "r²SCAN", "program": "dft", "energy_above_hull_meV_per_atom": 55, "magnetic_order": "none"}, "notes_on_the_results": {"notes": ["The bands have a gap of 0.83 eV, against a gap of 0.93 eV without spin–orbit coupling.", "Within 0.3 eV of their bottom, the conduction bands have minima at Γ (one valley).", "The undoped values hang on the gap, and the coefficient above all on the assumption that electrons and holes have the same relaxation time. At 600 K they hold only for a perfect crystal, since a real one's defects can outnumber so few carriers. At 600 K the coefficient can be tens of μV/K off, since the sums count no state over 18 kT from the Fermi level. At 300 K the gap is too wide for the sums to give them.", "A null Seebeck coefficient at one doping is where the Fermi level would lie over 0.5 eV beyond the gap, which wasn't calculated.", "The highest power factor is sought among the dopings of 10¹⁷ to 10²¹ per cm³ that give the coefficient the carriers' own sign, and leave the Fermi level within 0.5 eV of the gap. At 300, 600 and 900 K it is still rising at one of those limits. At 300, 600 and 900 K its coefficient is under 100 μV/K in size, so the carriers' own conduction of heat would leave a poor thermoelectric.", "The remaining notes are on the crystal's structure and ground state.", "The crystal lies 55 meV per atom above another structure of this formula, a measured one (COD 1537368) in space group I-4.", "Without spin–orbit coupling, a narrow gap in r²SCAN of a compound of Sb, Te, Hg or Tl can be too wide as well as too narrow."]}, "run_times": {"this_property": ["r²SCAN+SOC single point with band energies, 4 runs (14 atoms, 4×4×4 k-mesh): from 12 s (bands at 7 k-points) to 44 s (bands at 57 k-points) on 16 vCPUs (Intel Xeon), summing to 1.8 min.", "BoltzTraP2, band interpolation and Boltzmann transport (14 atoms, 13 bands, 99 irreducible k-points): 6 s on 4 vCPUs (AMD EPYC).", "BoltzTraP2, band interpolation and search for valleys (14 atoms, 13 bands, 99 irreducible k-points): 5 s on 4 vCPUs (AMD EPYC).", "Together these used 30 vCPU-minutes."]}}